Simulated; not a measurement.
{"formula": "LaMnSiN", "space_group": "P4/nmm", "property": "surface energy and work function", "of": {"face": "(0 0 1)", "termination": "N, with La at 0.22 Å beneath it as cut"}, "method": {"name": "r²SCAN on a slab", "program": "dft", "known_error": "In our r²SCAN tests on four faces of Fe and Ni, work functions were 0.25 to 1.0 eV too low, and Fe's mean surface energy matched measurement; other magnets' are untested."}, "notes": ["The slab was started in the crystal's magnetic order, and no other was tried at the face.", "The surface stress is rough: in our test on one face of a metal, it went from 0.8 to 1.9 N/m with the mesh and the thickness.", "The moments are sizes, for each element's outermost atoms, however deep those lie. Each is within a sphere whose radius is about 0.4 of its atom's shortest bond, so a change in that bond at the face changes the value by that alone.", "The cut breaks 27.0 La–La (3.81 to 3.86 Å) and 13.5 La–N (2.48 Å) bonds per nm², for the two new faces together.", "The slab is bare and stoichiometric. A learned potential (PET-OMat) chose its cut and starting positions, from which r²SCAN relaxed it. A reconstruction may have been missed, and no other thickness was tried.", "The remaining notes are on the crystal's structure and ground state.", "r²SCAN can give a metal moments that are too large, or that the real one lacks, and can choose the wrong order."], "caution": "The crystal's structure or ground state is in some doubt; see the notes after the results.", "structure": {"origin_choice": 2, "cell": {"a": 3.852, "c": 8.732}, "sites": [["La", "2c", 0.25, 0.25, 0.3454], ["Mn", "2a", 0.75, 0.25, 0], ["Si", "2c", 0.25, 0.25, 0.8321], ["N", "2c", 0.25, 0.25, 0.6293]], "relaxed_in": "r²SCAN", "starting_structure": "a guess, made by putting other elements into another crystal's structure, and relaxing or resizing it with learned potentials", "slab": {"atoms": 32, "thickness_A": 17.5, "surface_cell": {"a": 3.89, "b": 7.63, "gamma": 90.0}}}, "values": {"surface_energy_J_per_m2": 1.04, "work_function_eV": 2.33, "tensile_surface_stress_averaged_over_directions_N_per_m": 2.9, "outer_atoms_move_out_from_slab_middle_A": {"N": -0.03}, "moment_within_spheres_of_topmost_atoms_μB": {"Mn": 2.77}, "their_moment_within_spheres_in_the_crystal_μB": {"Mn": 2.8}}, "ground_state": {"method": "r²SCAN", "program": "dft", "energy_above_hull_meV_per_atom": 28, "magnetic_order": "antiferromagnetic"}, "notes_on_the_results": {"notes": ["The remaining notes are on the crystal's structure and ground state.", "In its magnetic order, a distortion strains the crystal by up to 1.9% and shifts atoms by up to 0.09 Å, which is averaged out in the structure that is given.", "The ground state's bands, in r²SCAN, touch or overlap only slightly, and that functional can close a real gap."]}, "run_times": {"this_property": ["The learned potential PET-OMat, first guess at the structure, which DFT may not use (16 atoms): 7 s on 4 vCPUs (AMD EPYC).", "The learned potential PET-OMat, screening and relaxations of candidate slabs, 4 runs: from 40 s (at most 96 atoms, 1 face) to 1.9 min (at most 96 atoms, 12 faces) on 16 vCPUs, summing to 4.6 min.", "r²SCAN relaxation in a fixed cell, 3 runs (spin-polarised, cell with vacuum): from 57 s (32 atoms, 50 k-points, 5 steps) to 3.9 min (32 atoms, 40 k-points, 9 steps) on 16 vCPUs (Intel Xeon), summing to 7.6 min.", "r²SCAN single point, 6 runs (spin-polarised): from 50 s (16 atoms, 816 k-points) to 3.5 min (32 atoms, 84 k-points, cell with vacuum) on 16 vCPUs (Intel Xeon), summing to 11 min.", "Together these used 6.1 vCPU-hours.", "These runs were for 3 cuts of its faces together."]}}